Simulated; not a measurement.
{"formula": "ZnO", "space_group": "P3m1", "property": "quasiparticle band gap", "method": {"name": "G₀W₀ from r²SCAN with the DFT code's correction for the incomplete basis and the self-energy's off-diagonal terms, without phonons or spin–orbit coupling, but for the values that name the coupling", "program": "The DFT code, with the basis correction and the off-diagonal terms from", "known_error": "In our tests on 8 compounds of Zn, G₀W₀ from r²SCAN with the basis correction and the self-energy's diagonal alone missed 4 measured band gaps by 0.3 eV on average (by 11% in the median) and by 0.6 at worst, and was too wide in 3 and too narrow in 1. It lay from 0.13 eV below to 1.20 eV above the 4 measured optical gaps, which excitons can lower, and differed from them by 18% in the median. Spin–orbit coupling was included in those tests. This record also has the off-diagonal terms, which usually narrow the gaps of Zn's oxides. With them and with spin–orbit coupling, in 3 compounds of Zn, G₀W₀ from r²SCAN missed 3 measured band gaps by 0.2 eV on average (by 9% in the median) and by 0.3 at worst, and was too wide in 2 and too narrow in 1."}, "notes": ["For the gap with spin–orbit coupling, each band edge is moved as the coupling moves it in r²SCAN.", "Excitons absorb light below this gap: by some tens of meV in a covalent semiconductor, by up to several tenths of an eV in an oxide, and by 1 to 4 eV where molecular ions or separate groups, such as NO₂⁻ or VO₄³⁻, hold them."], "caution": "The crystal's structure or ground state is in some doubt; see the notes after the results.", "structure": {"cell": {"a": 3.225, "c": 13.102}, "sites": [["Zn", "1a", 0, 0, 0], ["Zn", "1a", 0, 0, 0.3995], ["Zn", "1b", "1/3", "2/3", 0.1998], ["Zn", "1b", "1/3", "2/3", 0.5996], ["Zn", "1c", "2/3", "1/3", 0.7998], ["O", "1a", 0, 0, 0.2491], ["O", "1a", 0, 0, 0.8492], ["O", "1b", "1/3", "2/3", 0.0494], ["O", "1b", "1/3", "2/3", 0.4488], ["O", "1c", "2/3", "1/3", 0.649]], "relaxed_in": "r²SCAN", "starting_structure": "a calculated one from the Open Quantum Materials Database"}, "values": {"band_gap_eV": 3.03, "gap_type": "direct", "valence_top_at": "Γ", "conduction_bottom_at": "Γ", "least_direct_gap_eV": 3.03, "numerical_error_eV": 0.27, "quasiparticle_weight_at_valence_top": 0.75, "quasiparticle_weight_at_conduction_bottom": 0.82, "gap_between_the_same_states_in_r²SCAN_eV": 1.16, "gap_between_the_same_states_with_bare_exchange_eV": 11.0, "band_gap_with_spin_orbit_eV": 3.0, "least_direct_gap_with_spin_orbit_eV": 3.0}, "measured": ["Measured on ZnO (phase not stated): band gap 3.2 eV (probably optical gap).", "Measured on ZnO (P63mc): band gap 3.37 eV (300 K).", "Measured on ZnO (wurtzite, P63mc): band gap 3.37 eV.", "Measured on ZnO (wurtzite, P63mc): band gap 3.35 eV (300 K, direct).", "Measured on ZnO (wurtzite, P63mc): band gap 3.2 eV.", "Measured on ZnO (P63mc): band gap 3.4 eV."], "ground_state": {"method": "r²SCAN", "program": "dft", "energy_above_hull_meV_per_atom": 6, "band_gap_eV": 1.16, "magnetic_order": "none"}, "notes_on_the_results": {"notes": ["On 144 k-points, with the screening and the empty bands cut off at 100 eV, G₀W₀'s gap is an unconverged 2.42 eV between the two states that form the edges with the basis correction, but before the bands mix. Extrapolating the mesh, from 72 and 144 points, changes that by +0.05 eV. The DFT code's own correction for the incomplete basis, taken from two further runs on that finer mesh, one without it and one with it and with the program's own choice of bands and screening cutoff, changes it by +0.67 eV. The self-energy's off-diagonal terms, which let the bands mix, are from one more run on that mesh, and change the gap by −0.12 eV. The numerical error is about ±0.27 eV, mostly from the basis. The basis's share of that error isn't measured for this crystal, but is taken as 40% of the correction, and at least 0.25 eV. That of the mixing isn't estimated, and is left out.", "G₀W₀ more than doubles r²SCAN's gap, so it depends more than usual on that start. In our tests on 14 such crystals (with an extrapolated basis), a start from HSE06 gave 0.1 to 1.3 eV more, with a median of 0.45.", "Where r²SCAN mixes Zn's filled 3d levels into the valence top, the off-diagonal terms can undo part of that and raise the top, though no second code has checked by how much.", "The weights Z, the gaps between the same states and any remark on the bands' order are for the states before they mix.", "The compact d levels of Zn converge very slowly with the basis in GW, so where they form a band edge, the gap rests on the DFT code's correction for that basis, and may be off by a few tenths of an eV. Its accuracy isn't established for Zn, where the error may be larger.", "The quasiparticle equation is linearised, but for the off-diagonal terms' effect, which is the difference between its roots with and without them. The weights Z are from the runs without the basis correction.", "The DFT code gives the quasiparticle levels and their correction for the basis, and our own scripts extrapolate them in k-points and interpolate them onto a denser mesh of k-points.", "The remaining notes are on the crystal's structure and ground state.", "The crystal lies 6 meV per atom above another structure of this formula, a measured one (COD 2300450) in space group P6_3mc."]}, "run_times": {"this_property": ["G₀W₀@r²SCAN quasiparticle energies with their ground state (10 atoms, 72 k-points, 313 bands, 100 eV screening cutoff): 53 s on 4 vCPUs (Intel Xeon).", "G₀W₀@r²SCAN quasiparticle energies with their ground state (10 atoms, 144 k-points, 313 bands, 100 eV screening cutoff): 74 s on 16 vCPUs (Intel Xeon).", "r²SCAN single point with band energies (10 atoms, 98 k-points, bands at 25 k-points): 8 s on 4 vCPUs (Intel Xeon).", "G₀W₀@r²SCAN quasiparticle energies without the basis correction, with their ground state (10 atoms, 144 k-points, 313 bands, 100 eV screening cutoff): 5.0 min on 4 vCPUs (Intel Xeon).", "G₀W₀@r²SCAN quasiparticle energies with the basis correction, with their ground state (10 atoms, 144 k-points, 216 bands, 100 eV screening cutoff): 6.4 min on 4 vCPUs (Intel Xeon).", "G₀W₀@r²SCAN quasiparticle energies with the basis correction and off-diagonal terms, with their ground state (10 atoms, 144 k-points, 216 bands, 100 eV screening cutoff): 4.0 min on 4 vCPUs (Intel Xeon).", "r²SCAN+SOC single point with band energies (10 atoms, 98 k-points, with a search for the band edges over many further k-points): 7 s on 16 vCPUs (Intel Xeon).", "Together these used 87 vCPU-minutes."]}}